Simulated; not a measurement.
{"material": "amorphous Ga₂O₃", "defect": "interstitial K", "method": "These results are calculated by density functional theory, in the hybrid HSE06 unless a key names another functional. The film is modelled by 6 periodic cells, with no surface, which were chosen from 8 for a low energy and a wide gap. First the learned potential PET-MAD-S 1.6 quenched them from the melt at about 50 K/ps, with springs to keep hot anions from pairing. r²SCAN then aged each by keeping whichever of over 100 local disturbances lowered it, and r²SCAN+rVV10 relaxed it to zero stress. Plain r²SCAN then relaxed its atoms once more. Each site is a random hollow of a cell. The film only relaxes about the defect, and isn't melted or annealed with it, so an impurity that was there during growth may be bonded otherwise. The search can move the defect by a bond or more, and to another place at each charge. Our plane-wave PAW DFT code relaxed each charge at fixed volume and spin, first in r²SCAN (500 eV) from distorted starts and from the neighbouring charges' structures, and then in HSE06 (450 eV) from the best of those, at the k-point (¼, ¼, ¼), with Γ too for the band edges. Spin–orbit coupling and zero-point motion are left out. Charged cells have Kumagai and Oba's correction, and vertical levels that of Gake et al., both in our own code, with the film's dielectric constants from perturbation theory in r²SCAN, at Γ in one to three of its cells.", "known_error": "In our tests, mostly on vacancies, H and main-group guests in oxides and nitrides, a site's thermodynamic level in HSE06 moved by 0.05 eV in VASP at the same structures (root mean square), by 0.2 in a cell four times as large, and by 0.2 with 60% more starts, which moved a mean of six sites by 0.1. Most hardly moved, and a few by 1 eV or more. Those starts moved HSE06's vertical levels by 0.4 eV, and formation energies in both HSE06 and r²SCAN by 0.2, apart from two sites in Si₃N₄. Where we compared them, HSE06's gaps of such cells lay from about 1.5 eV under measured ones (SiO₂ and AlN) to about 1 over (Nb₂O₅), so whether a level near an edge is in a real film's gap isn't settled.", "check_against_measurements": "In HSE06, eleven vertical levels in amorphous oxides were 0.9 eV from measured absorption, photoemission and detrapping energies (root mean square), which misses our bar of 0.6, though an absorption also has the attraction that these leave out. The error in a change was 1.2 eV, against 2.1 for predicting none. HSE06's thermodynamic levels in two silicate glasses failed against redox potentials in melts: under 80% of pairs were in order, and changes were worse than predicting none. A melt compensates each charge and these cells don't, and the errors follow the defect's charge, by about 1 eV for each unit.", "definitions": "A level is the Fermi level at which two relaxed charges are equal in energy, whatever barrier lies between them. A vertical level keeps the atoms of its first charge, and has no attraction between electron and hole. Each method's edges are its own highest filled and lowest empty levels of the same cell with nothing added. They can be tail states, and they and the film's own traps can lie on the miscoordinated atoms that a fast quench leaves. U is the level at which a charge gains an electron less that at which it loses one. It is given only at sites where every carrier is on or beside the defect, and the spin on the K changes in both steps with no bond between anions made or broken, so its mean needn't be the difference of the mean levels. A carrier counts as spread if under about half of it lies in a sphere of 15 atoms' volume. So small a cell can't hold a shallow, hydrogen-like state. A state with no unpaired electron is spin-restricted. Each method has its own state of each charge, which is the lowest that it found, except that one with a spread carrier has to be 0.7 eV lower to count, and one with a carrier trapped elsewhere 0.5 eV. Charges that weren't tried can be lower, as the film itself can trap further carriers. A bond is any contact within 0.45 Å of the covalent radii's sum that no third atom bridges at over 80°. Formation energies have the Fermi level at the method's own valence edge, and exchange atoms with bcc K. They leave out what the glass itself gained, where undoing the defect shows a gain. If the K held all the change, its formal valence would be the charge. An atom's spin or share is that in its Voronoi cell.", "charges_tried": ["+1", "0"], "site": "1 of 6", "place_angstrom": [9.81, 2.54, 0.95], "the_host_cells_atoms_by_number_of_bonds_in_r2scan": {"Ga": {"4": 16, "5": 20, "6": 6}, "O": {"2": 1, "3": 50, "4": 12}}, "structure_before_relaxing_made_from_the_r2scan_host": {"lattice_angstrom": [[11.111, 0.098, 0.059], [0.102, 10.433, 0.263], [0.052, 0.265, 10.515]], "positions_angstrom": {"Ga1": [1.2, 8.9, 10.68], "Ga2": [6.72, 6.31, 1.29], "Ga3": [4.69, 10.46, 4.02], "Ga4": [2.4, 1.36, 5.32], "Ga5": [0.75, 6.71, 3.29], "Ga6": [3.93, 7.1, 3.35], "Ga7": [7.64, 6.76, 4.57], "Ga8": [7.87, 10.58, 6.47], "Ga9": [4.87, 10.24, 7.3], "Ga10": [8.64, 5.41, 9.49], "Ga11": [9.61, 8.95, 4.11], "Ga12": [8.02, 1.93, 9.23], "Ga13": [0.39, 2.63, 6.72], "Ga14": [7.77, 4.08, 3.4], "Ga15": [0.97, 6.97, 7.98], "Ga16": [3.79, 9.96, 0.9], "Ga17": [10.51, 0.43, 1.22], "Ga18": [8.23, 3.24, 6.55], "Ga19": [3.12, 8.26, 6.11], "Ga20": [4.16, 3.68, 3.56], "Ga21": [2.59, 4.76, 1.36], "Ga22": [6.22, 7.37, 7.66], "Ga23": [4.3, 7.14, -0.04], "Ga24": [2.93, 4.66, 9.01], "Ga25": [0.08, 9.61, 6.34], "Ga26": [8.02, 1.29, 3.11], "Ga27": [6.53, 9.09, 2.54], "Ga28": [5.93, 2.19, 5.08], "Ga29": [11.17, 5.56, 0.23], "Ga30": [2.01, 1.66, 2.13], "Ga31": [10.14, 5.52, 5.84], "Ga32": [9.03, 7.78, 7.33], "Ga33": [10.0, 10.26, 9.36], "Ga34": [2.04, 0.91, 8.44], "Ga35": [4.84, 1.81, 9.4], "Ga36": [6.63, 9.51, 9.96], "Ga37": [2.34, 5.07, 5.67], "Ga38": [6.11, 4.3, 9.17], "Ga39": [0.19, 2.93, 9.98], "Ga40": [1.76, 9.59, 3.54], "Ga41": [5.45, 4.99, 6.27], "Ga42": [9.3, 7.79, 1.32], "O43": [0.67, 5.65, 4.84], "O44": [8.42, 4.74, 5.06], "O45": [9.87, 1.63, 9.94], "O46": [1.35, 1.06, 3.73], "O47": [4.57, 8.45, 7.22], "O48": [9.44, 6.3, 0.33], "O49": [6.98, 5.29, 10.53], "O50": [6.32, 3.35, 6.48], "O51": [10.19, 9.11, 7.94], "O52": [9.38, 10.47, 2.79], "O53": [3.31, 0.21, 2.27], "O54": [7.96, 6.62, 8.27], "O55": [5.05, 6.97, 1.65], "O56": [0.92, 10.22, 9.39], "O57": [5.86, 0.36, 5.68], "O58": [6.41, 2.52, 10.02], "O59": [6.35, 0.44, 2.95], "O60": [6.27, 6.57, 5.77], "O61": [1.62, 4.32, 10.32], "O62": [8.36, 1.51, 7.41], "O63": [7.78, 8.47, 3.81], "O64": [10.22, 7.58, 2.89], "O65": [8.16, 10.44, 9.82], "O66": [10.25, 4.5, 9.85], "O67": [0.38, 8.89, 4.62], "O68": [3.64, 5.74, 10.38], "O69": [8.52, 2.85, 2.34], "O70": [0.92, 5.52, 1.83], "O71": [4.03, 4.3, 5.38], "O72": [4.33, 3.49, 8.84], "O73": [3.28, 6.74, 5.17], "O74": [3.1, 8.75, 10.64], "O75": [2.18, 5.53, 7.55], "O76": [7.44, 8.9, 7.27], "O77": [5.54, 0.32, 8.58], "O78": [3.28, 0.93, 7.07], "O79": [2.23, 7.81, 2.95], "O80": [1.09, 9.78, 1.73], "O81": [7.93, 3.86, 8.5], "O82": [5.6, 9.77, 0.94], "O83": [10.49, 6.39, 7.51], "O84": [9.42, 10.05, 5.62], "O85": [0.97, 7.19, 9.83], "O86": [3.13, 3.08, 2.04], "O87": [3.21, 1.14, 9.99], "O88": [0.48, 1.89, 1.13], "O89": [9.24, 7.21, 5.5], "O90": [3.11, 9.82, 5.07], "O91": [5.81, 7.92, 9.49], "O92": [5.99, 3.47, 3.66], "O93": [4.11, 1.82, 4.41], "O94": [7.49, 8.07, 1.14], "O95": [7.46, 5.83, 2.9], "O96": [3.5, 5.32, 2.93], "O97": [1.15, 2.55, 8.43], "O98": [0.75, 0.82, 6.42], "O99": [10.28, 9.09, 0.47], "O100": [5.37, 5.64, 8.01], "O101": [1.76, 3.19, 5.65], "O102": [7.83, 1.84, 4.92], "O103": [1.56, 8.43, 7.06], "O104": [5.03, 8.63, 3.61], "O105": [10.06, 3.75, 6.6], "K106": [9.81, 2.54, 0.95]}}, "gap_in_hse06_ev": 3.86, "gap_in_r2scan_ev": 2.68, "levels": [{"charges": "+1/0", "above_valence_edge_in_hse06_ev": null, "below_conduction_edge_in_hse06_ev": null, "notes_on_hse06": ["Here there is no value, as a carrier is spread over the cell at charge 0."]}], "states_in_hse06": [{"charge": "+1", "unpaired_electrons": 0, "lowest_of_the_charges_tried_at_fermi_levels": "throughout the gap", "formation_energy_in_r2scan_ev": -4.76, "correction_included_in_hse06_ev": 0.38, "bonds_of_the_added_K": "O at 2.63, O at 2.69, O at 2.75, O at 2.86, O at 2.89, O at 2.94 Å", "unpaired_electrons_tried_in_either_method": [0], "starts": {"HSE06": 1, "r²SCAN": 6}, "largest_force_ev_per_angstrom": 0.021, "relaxed_positions_of_atoms_that_moved_over_0.15_angstrom": {"Ga30": [2.08, 1.56, 2.02], "K106": [10.89, 3.33, 3.53]}}, {"charge": "0", "unpaired_electrons": 1, "carriers": "some spread over the cell", "bonds_of_the_added_K": "O at 2.63, O at 2.69, O at 2.74, O at 2.86, O at 2.87, O at 2.93 Å", "atoms_with_most_spin": [{"atom": "Ga1", "spin": 0.02, "from_the_added_atom_angstrom": 6.3, "bonds": "O at 1.86, O at 1.90, O at 1.92, O at 1.96, O at 2.03 Å"}], "unpaired_electrons_tried_in_either_method": [1], "starts": {"HSE06": 2, "r²SCAN": 14}, "largest_force_ev_per_angstrom": 0.018, "relaxed_positions_of_atoms_that_moved_over_0.15_angstrom": {"Ga30": [2.09, 1.55, 2.0], "K106": [10.9, 3.34, 3.53]}}]}